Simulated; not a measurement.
{"material": "Cr on ZnO(0001)", "family": "contacts to zinc oxide and gallium oxide", "design": {"semiconductor": "ZnO", "face": "(0001)", "contact": "Cr"}, "name": "Cr on ZnO(0001)", "semiconductor": "ZnO", "semiconductor_face": "(0001)", "contact": "Cr", "contact_structure": "bcc", "contact_space_group": "Im-3m", "spin": "none, so any magnetic order is left out", "terminating_element": null, "segregated_element": null, "method": "Periodic cells of alternating semiconductor and contact, each with two interfaces and its own orientation of the contact, which takes the strain. The learned potential PET-MAD chose each cell's endings and arrangement. Our DFT code then relaxed all but the semiconductor's middle in r²SCAN (PAW, 480 eV). A barrier joins r²SCAN's Fermi level to the bulk's HSE06 band edges through the electrostatic potential in that middle, with spin–orbit coupling in the valence edge. It is the named face's, and the interface energy is the mean of that face's and the opposite one's. The interface energy is against the bulk semiconductor and the strained contact, whose strain energy is the learned potential's, at the chemical potentials given, which are in the middle of any range that is left free, and against the pure element for any added atoms. That with no reservoir has each cell at the potentials that favour it least, of those that the two crystals allow. A relaxation has settled once its forces are under 0.12 eV/Å and the next step promises under 0.03 eV, or once they are under 0.35 eV/Å and two steps have gained under 0.03 eV.", "check_against_measurements": {"summary": "This method failed its comparison with measurements on such contacts. Against published electron barriers of 28 contacts on ZnO and β-Ga₂O₃, it was 0.57 eV off (root mean square), and 0.28 eV too low on average. The difference between two contacts was 0.75 eV off, which is worse than the 0.25 eV of predicting none, as it makes barriers vary with the metal far more than measured ones do. Compounds and interface energies are unchecked. That comparison came before the search was made to favour stoichiometric faces, and a rerun of most of its cases was still worse than predicting none. The calculated gaps of ZnO and β-Ga₂O₃ are only 2.50 and 4.19 eV, against a measured 3.35 (as quoted in Allen's thesis, University of Canterbury, 2008) and 4.88 (as quoted by Mock et al., Physical Review B 96, 245205, 2017), so hole barriers are probably too low. So these values are this method's, and aren't known to be a real contact's.", "properties": {}}, "notes": ["on this polar face the barrier is rough, as the potential's slope in the semiconductor's middle is followed in a straight line to the face", "every interface is clean and at 0 K; the search lets the outer 3 to 4 Å of each crystal mix, which for a reactive metal can take up most or all of the contact, as that may be only 11 Å thick", "the search is short and can miss the lowest arrangement, and the barriers have no image lowering or band bending", "the k-mesh is shifted to leave out the zone's centre, so states at a band's very edge aren't sampled; a negative barrier means that the Fermi level lies in the band, and its size is rough", "VASP supplied the band edges' small steps from the k-mesh to the true extrema, and the spin–orbit shift", "in choosing the cells, any more or less O than a stoichiometric face has was priced at whichever end of the semiconductor's range of chemical potentials favours it least", "the search could add or remove outer atoms, so the element that meets the contact needn't be the one that usually ends this face"], "caution": "Some of these results are doubtful; see the notes after them.", "electron_barrier_eV": -0.2, "hole_barrier_eV": 2.7, "hse06_band_gap_eV": 2.5, "interface_energy_J_per_m2": 0.03, "interface_energy_with_no_reservoir_J_per_m2": 1.76, "values_are": "means over the cells", "cells_without_a_result": 0, "barrier_standard_error_eV": 0.29, "barrier_standard_error_is": "from these cells' scatter", "chemical_potentials_against_the_elements_eV": {"Zn": -1.64, "O": -1.64, "Cr": 0.0}, "cells": [{"contact_face": "(110)", "contact_strains_percent": [1.2, -0.9], "area_angstrom2": 45.4, "formula": "Cr56O46Zn39", "electron_barrier_eV": 0.1, "hole_barrier_eV": 2.4, "interface_energy_J_per_m2": -0.52, "rough_electron_barrier_at_the_opposite_face_eV": -0.45, "k_mesh": [6, 4, 1], "largest_force_eV_per_angstrom": 0.117, "relaxation_settled": true, "thickest_mixed_layer_angstrom": 0.0, "contact_atoms": 56, "contact_atoms_over_3.6_angstrom_from_the_semiconductors": 29, "structure_from_the_learned_potential": {"lattice_angstrom": [[0.0, 5.61, 0.0], [-8.097, -2.805, 0.0], [-3.242, -0.712, 35.578]], "species": ["Cr", "Cr", "Cr", "Cr", "Cr", "Cr", "Cr", "Cr", "Cr", "Cr", "Cr", "Cr", "Cr", "Cr", "Cr", "Cr", "O", "O", "O", "O", "O", "Zn", "Zn", "Zn", "Zn", "O", "O", "O", "O", "O", "Zn", "Zn", "Zn", "Zn", "Zn", "O", "O", "O", "O", "O", "Zn", "Zn", "Zn", "Zn", "Zn", "O", "O", "O", "O", "O", "Zn", "Zn", "Zn", "Zn", "Zn", "O", "O", "O", "O", "O", "Zn", "Zn", "Zn", "Zn", "Zn", "O", "O", "O", "O", "O", "Zn", "Zn", "Zn", "Zn", "Zn", "O", "O", "O", "O", "O", "Zn", "Zn", "Zn", "Zn", "Zn", "O", "O", "O", "O", "O", "Zn", "Zn", "Zn", "Zn", "Zn", "O", "O", "O", "O", "O", "O", "Cr", "Cr", "Cr", "Cr", "Cr", "Cr", "Cr", "Cr", "Cr", "Cr", "Cr", "Cr", "Cr", "Cr", "Cr", "Cr", "Cr", "Cr", "Cr", "Cr", "Cr", "Cr", "Cr", "Cr", "Cr", "Cr", "Cr", "Cr", "Cr", "Cr", "Cr", "Cr", "Cr", "Cr", "Cr", "Cr", "Cr", "Cr", "Cr", "Cr"], "cartesian_positions_angstrom": [[-4.459, -0.807, -14.281], [-0.376, 2.006, -14.257], [-2.403, 3.424, -14.258], [-6.454, -2.21, -14.236], [-6.474, 0.59, -14.227], [-2.397, 0.622, -14.246], [-0.386, 4.812, -14.23], [-4.414, 2.002, -14.231], [-4.465, 0.587, -12.316], [-4.434, 3.363, -12.304], [-0.413, 0.521, -12.289], [-6.512, 1.957, -12.208], [-0.497, 3.413, -12.246], [-2.617, -0.73, -12.262], [-6.595, -0.832, -12.17], [-2.342, 2.033, -12.184], [-3.84, 1.984, -11.114], [0.145, 4.778, -11.034], [-1.799, 0.596, -11.014], [-5.81, 3.421, -10.965], [-5.803, 0.49, -10.938], [-0.264, 1.978, -10.131], [-4.333, -0.922, -10.095], [-1.685, 4.256, -10.023], [-5.098, 1.866, -9.578], [-0.033, 1.852, -8.242], [-4.818, -0.881, -8.219], [-1.597, 4.643, -8.148], [-3.394, 1.91, -8.168], [-6.345, 1.898, -8.098], [0.064, 5.571, -7.59], [-6.499, 0.002, -7.566], [-3.189, 0.081, -7.516], [-1.72, 2.736, -7.535], [-4.82, 2.965, -7.293], [-6.49, -0.008, -5.594], [-3.224, 0.001, -5.557], [-4.862, 2.832, -5.404], [0.002, -0.007, -5.608], [-1.616, 2.79, -5.576], [0.0, 1.848, -4.906], [-4.862, -0.872, -4.87], [-6.509, 1.852, -4.892], [-1.605, 4.661, -4.908], [-3.217, 1.861, -4.874], [0.0, 1.87, -2.929], [-4.858, -0.935, -2.929], [-6.478, 1.87, -2.929], [-1.619, 4.675, -2.929], [-3.239, 1.87, -2.929], [-6.478, 0.0, -2.296], [-3.239, 0.0, -2.296], [-4.858, 2.805, -2.296], [0.0, 0.0, -2.296], [-1.619, 2.805, -2.296], [-6.478, 0.0, -0.316], [-3.239, 0.0, -0.316], [-4.858, 2.805, -0.316], [0.0, 0.0, -0.316], [-1.619, 2.805, -0.316], [0.0, 1.87, 0.316], [-4.858, -0.935, 0.316], [-6.478, 1.87, 0.316], [-1.619, 4.675, 0.316], [-3.239, 1.87, 0.316], [0.0, 1.87, 2.296], [-4.858, -0.935, 2.296], [-6.478, 1.87, 2.296], [-1.619, 4.675, 2.296], [-3.239, 1.87, 2.296], [-6.478, 0.0, 2.929], [-3.239, 0.0, 2.929], [-4.858, 2.805, 2.929], [0.0, 0.0, 2.929], [-1.619, 2.805, 2.929], [-6.472, -0.003, 4.924], [-3.239, 0.004, 4.909], [-4.869, 2.806, 4.924], [-0.004, -0.006, 4.913], [-1.611, 2.8, 4.913], [0.004, 1.859, 5.521], [-4.845, -0.932, 5.529], [-6.49, 1.868, 5.529], [-1.628, 4.669, 5.518], [-3.238, 1.872, 5.512], [-1.642, 4.655, 7.497], [-3.236, 1.891, 7.492], [-8.073, -0.97, 7.517], [-4.818, -0.921, 7.523], [-6.521, 1.864, 7.535], [-3.208, 0.016, 8.179], [-6.466, -0.018, 8.078], [-4.862, 2.808, 8.08], [-0.047, -0.022, 8.135], [-1.612, 2.796, 8.122], [-0.879, 2.712, 10.049], [-6.114, -0.097, 10.06], [-3.09, 4.137, 10.025], [-5.325, 2.702, 10.045], [-0.717, -0.094, 10.073], [-3.095, 1.178, 10.052], [-1.609, 4.098, 11.198], [-1.603, 1.3, 11.204], [-3.728, 2.685, 11.188], [-3.715, -0.141, 11.264], [-7.622, -0.105, 11.348], [-5.763, -1.539, 11.346], [-5.76, 1.321, 11.35], [-7.636, 2.698, 11.477], [-1.62, 2.694, 13.255], [-7.679, -1.502, 13.302], [-7.679, 1.28, 13.302], [-1.638, -0.111, 13.28], [-3.626, 4.087, 13.274], [-3.627, 1.294, 13.273], [-5.636, -0.111, 13.358], [-5.602, 2.693, 13.381], [-7.681, 2.692, 15.314], [-5.642, -1.518, 15.306], [-7.684, -0.113, 15.308], [-1.606, 4.093, 15.286], [-3.613, -0.115, 15.305], [-5.642, 1.287, 15.306], [-1.606, 1.287, 15.287], [-3.6, 2.689, 15.3], [-7.674, -1.517, 17.317], [-5.646, -0.114, 17.324], [-7.676, 1.288, 17.314], [-1.6, -0.116, 17.32], [-3.621, 1.288, 17.318], [-5.643, 2.69, 17.322], [-1.598, 2.689, 17.322], [-3.618, 4.093, 17.319], [-7.673, -0.118, 19.337], [-5.651, 1.287, 19.331], [-7.676, 2.693, 19.332], [-1.604, 1.286, 19.33], [-3.616, 2.685, 19.335], [-5.641, -1.52, 19.331], [-1.597, 4.091, 19.341], [-3.618, -0.116, 19.339]]}, "structure_relaxed_in_r2scan": {"lattice_angstrom": [[0.0, 5.61, 0.0], [-8.097, -2.805, 0.0], [-3.227, -0.716, 35.534]], "species": ["Cr", "Cr", "Cr", "Cr", "Cr", "Cr", "Cr", "Cr", "Cr", "Cr", "Cr", "Cr", "Cr", "Cr", "Cr", "Cr", "O", "O", "O", "O", "O", "Zn", "Zn", "Zn", "Zn", "O", "O", "O", "O", "O", "Zn", "Zn", "Zn", "Zn", "Zn", "O", "O", "O", "O", "O", "Zn", "Zn", "Zn", "Zn", "Zn", "O", "O", "O", "O", "O", "Zn", "Zn", "Zn", "Zn", "Zn", "O", "O", "O", "O", "O", "Zn", "Zn", "Zn", "Zn", "Zn", "O", "O", "O", "O", "O", "Zn", "Zn", "Zn", "Zn", "Zn", "O", "O", "O", "O", "O", "Zn", "Zn", "Zn", "Zn", "Zn", "O", "O", "O", "O", "O", "Zn", "Zn", "Zn", "Zn", "Zn", "O", "O", "O", "O", "O", "O", "Cr", "Cr", "Cr", "Cr", "Cr", "Cr", "Cr", "Cr", "Cr", "Cr", "Cr", "Cr", "Cr", "Cr", "Cr", "Cr", "Cr", "Cr", "Cr", "Cr", "Cr", "Cr", "Cr", "Cr", "Cr", "Cr", "Cr", "Cr", "Cr", "Cr", "Cr", "Cr", "Cr", "Cr", "Cr", "Cr", "Cr", "Cr", "Cr", "Cr"], "cartesian_positions_angstrom": [[-4.463, -0.788, -14.274], [-0.374, 2.014, -14.266], [-2.397, 3.442, -14.256], [-6.445, -2.201, -14.255], [-6.48, 0.6, -14.237], [-2.394, 0.635, -14.25], [-0.39, 4.814, -14.236], [-4.428, 2.018, -14.245], [-4.479, 0.606, -12.317], [-4.399, 3.359, -12.292], [-0.382, 0.525, -12.291], [-6.514, 1.98, -12.214], [-0.471, 3.418, -12.225], [-2.61, -0.723, -12.249], [-6.549, -0.832, -12.171], [-2.332, 2.025, -12.22], [-3.812, 1.988, -11.107], [0.167, 4.782, -11.026], [-1.778, 0.592, -11.04], [-5.795, 3.415, -10.986], [-5.804, 0.517, -10.96], [-0.26, 1.969, -10.146], [-4.288, -0.916, -10.093], [-1.692, 4.193, -10.029], [-5.09, 1.864, -9.575], [-0.045, 1.852, -8.241], [-4.825, -0.886, -8.226], [-1.605, 4.643, -8.154], [-3.414, 1.911, -8.151], [-6.344, 1.899, -8.096], [0.058, 5.571, -7.608], [-6.51, 0.001, -7.581], [-3.194, 0.075, -7.526], [-1.722, 2.737, -7.542], [-4.832, 2.973, -7.28], [-6.493, -0.01, -5.597], [-3.228, -0.001, -5.557], [-4.865, 2.833, -5.388], [-0.001, -0.009, -5.608], [-1.621, 2.788, -5.574], [-0.002, 1.846, -4.917], [-4.866, -0.868, -4.876], [-6.514, 1.851, -4.902], [-1.606, 4.661, -4.919], [-3.219, 1.86, -4.883], [0.0, 1.87, -2.929], [-4.858, -0.935, -2.929], [-6.478, 1.87, -2.929], [-1.619, 4.675, -2.929], [-3.239, 1.87, -2.929], [-6.478, 0.0, -2.296], [-3.239, 0.0, -2.296], [-4.858, 2.805, -2.296], [0.0, 0.0, -2.296], [-1.619, 2.805, -2.296], [-6.478, 0.0, -0.316], [-3.239, 0.0, -0.316], [-4.858, 2.805, -0.316], [0.0, 0.0, -0.316], [-1.619, 2.805, -0.316], [0.0, 1.87, 0.316], [-4.858, -0.935, 0.316], [-6.478, 1.87, 0.316], [-1.619, 4.675, 0.316], [-3.239, 1.87, 0.316], [0.0, 1.87, 2.296], [-4.858, -0.935, 2.296], [-6.478, 1.87, 2.296], [-1.619, 4.675, 2.296], [-3.239, 1.87, 2.296], [-6.478, 0.0, 2.929], [-3.239, 0.0, 2.929], [-4.858, 2.805, 2.929], [0.0, 0.0, 2.929], [-1.619, 2.805, 2.929], [-6.477, -0.003, 4.916], [-3.245, 0.003, 4.898], [-4.875, 2.806, 4.915], [-0.011, -0.007, 4.905], [-1.616, 2.798, 4.902], [-0.001, 1.86, 5.53], [-4.85, -0.931, 5.543], [-6.496, 1.868, 5.538], [-1.636, 4.668, 5.523], [-3.242, 1.872, 5.52], [-1.657, 4.655, 7.49], [-3.244, 1.892, 7.488], [-8.086, -0.972, 7.514], [-4.829, -0.921, 7.529], [-6.534, 1.864, 7.534], [-3.216, 0.017, 8.214], [-6.478, -0.018, 8.098], [-4.87, 2.807, 8.104], [-0.065, -0.024, 8.148], [-1.621, 2.799, 8.15], [-0.894, 2.718, 10.061], [-6.13, -0.094, 10.077], [-3.107, 4.136, 10.016], [-5.395, 2.71, 10.056], [-0.739, -0.091, 10.08], [-3.114, 1.201, 10.046], [-1.609, 4.105, 11.201], [-1.598, 1.306, 11.205], [-3.755, 2.693, 11.17], [-3.675, -0.132, 11.269], [-7.635, -0.098, 11.376], [-5.707, -1.498, 11.347], [-5.714, 1.296, 11.346], [-7.608, 2.706, 11.449], [-1.624, 2.702, 13.246], [-7.664, -1.505, 13.281], [-7.668, 1.293, 13.279], [-1.616, -0.102, 13.271], [-3.602, 4.093, 13.279], [-3.605, 1.293, 13.279], [-5.62, -0.101, 13.357], [-5.592, 2.703, 13.376], [-7.651, 2.699, 15.317], [-5.62, -1.505, 15.303], [-7.658, -0.105, 15.303], [-1.566, 4.104, 15.273], [-3.586, -0.11, 15.31], [-5.618, 1.298, 15.301], [-1.567, 1.298, 15.278], [-3.58, 2.694, 15.296], [-7.642, -1.508, 17.284], [-5.615, -0.106, 17.3], [-7.642, 1.299, 17.281], [-1.572, -0.107, 17.298], [-3.588, 1.296, 17.284], [-5.61, 2.701, 17.293], [-1.572, 2.697, 17.292], [-3.583, 4.102, 17.286], [-7.649, -0.111, 19.29], [-5.622, 1.296, 19.287], [-7.639, 2.7, 19.279], [-1.573, 1.295, 19.273], [-3.593, 2.69, 19.284], [-5.618, -1.51, 19.286], [-1.567, 4.099, 19.301], [-3.594, -0.108, 19.294]]}}, {"contact_face": "(100)", "contact_strains_percent": [0.2, -0.9], "area_angstrom2": 63.6, "formula": "Cr69O63Zn56", "electron_barrier_eV": -0.49, "hole_barrier_eV": 2.99, "interface_energy_J_per_m2": 0.58, "rough_electron_barrier_at_the_opposite_face_eV": 0.09, "k_mesh": [6, 2, 1], "largest_force_eV_per_angstrom": 0.067, "relaxation_settled": true, "thickest_mixed_layer_angstrom": 0.0, "contact_atoms": 69, "contact_atoms_over_3.6_angstrom_from_the_semiconductors": 41, "structure_from_the_learned_potential": {"lattice_angstrom": [[0.0, 5.61, 0.0], [-11.336, -2.805, 0.0], [-2.267, 1.563, 34.568]], "species": ["Cr", "Cr", "Cr", "Cr", "Cr", "Cr", "Cr", "Cr", "Cr", "Cr", "Cr", "Cr", "Cr", "Cr", "Cr", "Cr", "Cr", "Cr", "Cr", "Cr", "Cr", "Cr", "Cr", "Zn", "O", "O", "O", "O", "O", "O", "O", "Zn", "Zn", "Zn", "Zn", "Zn", "Zn", "O", "O", "O", "O", "O", "O", "O", "Zn", "Zn", "Zn", "Zn", "Zn", "Zn", "Zn", "O", "O", "O", "O", "O", "O", "O", "Zn", "Zn", "Zn", "Zn", "Zn", "Zn", "Zn", "O", "O", "O", "O", "O", "O", "O", "Zn", "Zn", "Zn", "Zn", "Zn", "Zn", "Zn", "O", "O", "O", "O", "O", "O", "O", "Zn", "Zn", "Zn", "Zn", "Zn", "Zn", "Zn", "O", "O", "O", "O", "O", "O", "O", "Zn", "Zn", "Zn", "Zn", "Zn", "Zn", "Zn", "O", "O", "O", "O", "O", "O", "O", "Zn", "Zn", "Zn", "Zn", "Zn", "Zn", "Zn", "Zn", "Zn", "Zn", "O", "O", "O", "Zn", "Zn", "O", "O", "Zn", "Zn", "O", "O", "O", "O", "O", "O", "O", "O", "O", "Cr", "Cr", "Cr", "Cr", "Cr", "Cr", "Cr", "Cr", "Cr", "Cr", "Cr", "Cr", "Cr", "Cr", "Cr", "Cr", "Cr", "Cr", "Cr", "Cr", "Cr", "Cr", "Cr", "Cr", "Cr", "Cr", "Cr", "Cr", "Cr", "Cr", "Cr", "Cr", "Cr", "Cr", "Cr", "Cr", "Cr", "Cr", "Cr", "Cr", "Cr", "Cr", "Cr", "Cr", "Cr", "Cr"], "cartesian_positions_angstrom": [[-4.845, 2.865, -15.485], [-2.007, 2.867, -15.466], [-7.684, 2.866, -15.46], [-7.687, 0.061, -15.461], [-2.005, 0.062, -15.459], [-10.518, 2.868, -15.446], [-10.509, 0.063, -15.451], [-4.845, 0.058, -15.434], [-6.306, -1.366, -13.985], [-3.386, 4.246, -13.986], [-3.395, 1.481, -13.989], [-6.294, 1.48, -13.989], [-9.109, -1.344, -13.956], [-0.582, 4.267, -13.954], [-0.586, 1.477, -13.949], [-9.103, 1.476, -13.949], [-4.85, 2.821, -12.707], [-7.823, 2.895, -12.663], [-1.879, 2.891, -12.666], [-7.461, 0.091, -12.643], [-2.235, 0.097, -12.643], [-10.236, 0.05, -12.618], [-10.798, 2.86, -12.617], [-4.847, 0.007, -12.396], [-6.759, 0.144, -10.975], [-2.949, 0.145, -10.976], [-4.853, 2.592, -10.943], [-1.647, 2.848, -10.788], [-8.058, 2.848, -10.784], [-9.803, -0.005, -10.774], [-11.239, 2.8, -10.773], [-9.63, 1.849, -10.106], [-0.076, 1.85, -10.105], [-6.431, 1.887, -10.084], [-3.273, 1.89, -10.085], [-1.592, 4.677, -10.069], [-8.116, -0.933, -10.068], [-6.486, 1.864, -8.178], [-3.227, 1.864, -8.178], [-9.7, 1.874, -8.179], [-0.013, 1.874, -8.179], [-8.119, -0.93, -8.162], [-1.594, 4.68, -8.163], [-4.857, -0.943, -8.1], [-4.857, 2.852, -7.527], [-3.293, -0.029, -7.531], [-6.421, -0.029, -7.529], [-11.322, 2.81, -7.492], [-9.729, 0.005, -7.491], [-8.075, 2.806, -7.484], [-1.64, 2.806, -7.484], [-9.724, 0.003, -5.545], [-6.491, 0.005, -5.546], [-8.1, 2.809, -5.54], [-3.224, 0.005, -5.547], [-4.858, 2.795, -5.544], [0.008, 0.003, -5.546], [-1.616, 2.809, -5.54], [-0.004, 1.87, -4.89], [-8.092, -0.928, -4.896], [-9.712, 1.87, -4.89], [-4.858, -0.934, -4.918], [-6.47, 1.865, -4.9], [-1.624, 4.682, -4.896], [-3.247, 1.865, -4.9], [0.0, 1.87, -2.929], [-8.097, -0.935, -2.929], [-9.716, 1.87, -2.929], [-4.858, -0.935, -2.929], [-6.478, 1.87, -2.929], [-1.619, 4.675, -2.929], [-3.239, 1.87, -2.929], [-9.716, 0.0, -2.296], [-6.478, 0.0, -2.296], [-8.097, 2.805, -2.296], [-3.239, 0.0, -2.296], [-4.858, 2.805, -2.296], [0.0, 0.0, -2.296], [-1.619, 2.805, -2.296], [-9.716, 0.0, -0.316], [-6.478, 0.0, -0.316], [-8.097, 2.805, -0.316], [-3.239, 0.0, -0.316], [-4.858, 2.805, -0.316], [0.0, 0.0, -0.316], [-1.619, 2.805, -0.316], [0.0, 1.87, 0.316], [-8.097, -0.935, 0.316], [-9.716, 1.87, 0.316], [-4.858, -0.935, 0.316], [-6.478, 1.87, 0.316], [-1.619, 4.675, 0.316], [-3.239, 1.87, 0.316], [0.0, 1.87, 2.296], [-8.097, -0.935, 2.296], [-9.716, 1.87, 2.296], [-4.858, -0.935, 2.296], [-6.478, 1.87, 2.296], [-1.619, 4.675, 2.296], [-3.239, 1.87, 2.296], [-9.716, 0.0, 2.929], [-6.478, 0.0, 2.929], [-8.097, 2.805, 2.929], [-3.239, 0.0, 2.929], [-4.858, 2.805, 2.929], [0.0, 0.0, 2.929], [-1.619, 2.805, 2.929], [-9.696, -0.002, 4.917], [-6.46, 0.006, 4.942], [-8.083, 2.812, 4.938], [-3.254, 0.008, 4.938], [-4.877, 2.809, 4.942], [-0.001, -0.02, 4.925], [-1.639, 2.803, 4.918], [-0.0, 1.875, 5.426], [-8.077, -0.928, 5.521], [-9.7, 1.865, 5.479], [-4.858, -0.944, 5.558], [-6.481, 1.862, 5.559], [-1.64, 4.67, 5.481], [-3.26, 1.878, 5.524], [-0.004, 0.014, 7.938], [-9.749, 0.006, 8.112], [-1.58, 2.81, 8.118], [-8.084, -0.897, 7.533], [-3.251, 1.91, 7.535], [-11.33, -0.935, 7.41], [-3.225, 0.057, 8.101], [-8.121, 2.862, 8.101], [-1.635, 4.674, 7.505], [-9.708, 1.868, 7.502], [-6.462, -0.042, 8.194], [-4.879, 2.76, 8.198], [-6.52, 1.852, 7.585], [-4.823, -0.955, 7.589], [-0.028, 0.301, 10.094], [-2.764, 0.116, 10.121], [-8.619, 2.92, 10.115], [-8.578, 0.317, 10.185], [-2.815, 3.125, 10.192], [-5.735, 0.229, 10.118], [-5.646, 3.032, 10.117], [-1.282, 4.314, 10.492], [-10.104, 1.511, 10.493], [-4.354, -1.143, 10.538], [-7.027, 1.66, 10.534], [-9.972, -1.064, 10.596], [-1.416, 1.749, 10.602], [-0.022, 3.001, 12.033], [-8.518, 3.038, 12.029], [-2.861, 0.233, 12.034], [-5.698, 0.214, 12.008], [-5.68, 3.023, 12.005], [-8.518, 0.229, 12.09], [-2.86, 3.033, 12.097], [-0.022, 0.216, 12.089], [-9.932, 1.631, 13.398], [-1.45, 4.436, 13.401], [-7.105, 1.631, 13.387], [-4.276, -1.174, 13.389], [-9.929, -1.183, 13.429], [-1.451, 1.622, 13.432], [-7.092, -1.181, 13.393], [-4.289, 1.624, 13.397], [-0.025, 3.023, 14.858], [-2.866, 3.031, 14.876], [-5.693, 3.027, 14.842], [-8.519, 3.023, 14.862], [-0.025, 0.222, 14.87], [-2.866, 0.218, 14.866], [-5.691, 0.223, 14.842], [-8.519, 0.226, 14.871], [-9.943, 1.624, 16.271], [-1.441, 4.429, 16.274], [-4.277, -1.18, 16.27], [-7.111, -1.181, 16.262], [-9.945, -1.182, 16.279], [-1.443, 1.623, 16.282], [-4.277, 1.625, 16.268], [-7.109, 1.624, 16.277], [-8.522, 3.027, 17.718], [-0.026, 0.222, 17.721], [-2.861, 0.224, 17.719], [-5.699, 0.221, 17.712], [-8.522, 0.22, 17.72], [-0.026, 3.028, 17.716], [-2.861, 3.027, 17.723], [-5.698, 3.027, 17.712]]}, "structure_relaxed_in_r2scan": {"lattice_angstrom": [[0.0, 5.61, 0.0], [-11.336, -2.805, 0.0], [-2.257, 1.58, 34.577]], "species": ["Cr", "Cr", "Cr", "Cr", "Cr", "Cr", "Cr", "Cr", "Cr", "Cr", "Cr", "Cr", "Cr", "Cr", "Cr", "Cr", "Cr", "Cr", "Cr", "Cr", "Cr", "Cr", "Cr", "Zn", "O", "O", "O", "O", "O", "O", "O", "Zn", "Zn", "Zn", "Zn", "Zn", "Zn", "O", "O", "O", "O", "O", "O", "O", "Zn", "Zn", "Zn", "Zn", "Zn", "Zn", "Zn", "O", "O", "O", "O", "O", "O", "O", "Zn", "Zn", "Zn", "Zn", "Zn", "Zn", "Zn", "O", "O", "O", "O", "O", "O", "O", "Zn", "Zn", "Zn", "Zn", "Zn", "Zn", "Zn", "O", "O", "O", "O", "O", "O", "O", "Zn", "Zn", "Zn", "Zn", "Zn", "Zn", "Zn", "O", "O", "O", "O", "O", "O", "O", "Zn", "Zn", "Zn", "Zn", "Zn", "Zn", "Zn", "O", "O", "O", "O", "O", "O", "O", "Zn", "Zn", "Zn", "Zn", "Zn", "Zn", "Zn", "Zn", "Zn", "Zn", "O", "O", "O", "Zn", "Zn", "O", "O", "Zn", "Zn", "O", "O", "O", "O", "O", "O", "O", "O", "O", "Cr", "Cr", "Cr", "Cr", "Cr", "Cr", "Cr", "Cr", "Cr", "Cr", "Cr", "Cr", "Cr", "Cr", "Cr", "Cr", "Cr", "Cr", "Cr", "Cr", "Cr", "Cr", "Cr", "Cr", "Cr", "Cr", "Cr", "Cr", "Cr", "Cr", "Cr", "Cr", "Cr", "Cr", "Cr", "Cr", "Cr", "Cr", "Cr", "Cr", "Cr", "Cr", "Cr", "Cr", "Cr", "Cr"], "cartesian_positions_angstrom": [[-4.848, 2.852, -15.534], [-2.042, 2.847, -15.495], [-7.659, 2.851, -15.494], [-7.689, 0.044, -15.494], [-2.011, 0.04, -15.496], [-10.498, 2.857, -15.503], [-10.535, 0.053, -15.506], [-4.849, 0.038, -15.467], [-6.297, -1.381, -14.005], [-3.404, 4.226, -14.007], [-3.424, 1.459, -14.011], [-6.278, 1.462, -14.01], [-9.111, -1.361, -13.993], [-0.59, 4.248, -13.997], [-0.59, 1.47, -13.993], [-9.11, 1.473, -13.991], [-4.85, 2.795, -12.715], [-7.903, 2.867, -12.669], [-1.799, 2.865, -12.673], [-7.42, 0.099, -12.637], [-2.284, 0.095, -12.638], [-10.172, 0.038, -12.637], [-10.863, 2.843, -12.64], [-4.852, -0.039, -12.355], [-6.757, 0.153, -10.953], [-2.955, 0.15, -10.956], [-4.854, 2.588, -10.938], [-1.623, 2.845, -10.78], [-8.085, 2.848, -10.778], [-9.797, 0.002, -10.756], [-11.249, 2.807, -10.759], [-9.652, 1.853, -10.098], [-0.057, 1.851, -10.098], [-6.446, 1.908, -10.096], [-3.262, 1.905, -10.097], [-1.584, 4.676, -10.08], [-8.125, -0.931, -10.077], [-6.484, 1.871, -8.171], [-3.228, 1.87, -8.172], [-9.701, 1.878, -8.153], [-0.012, 1.877, -8.154], [-8.115, -0.925, -8.154], [-1.598, 4.684, -8.157], [-4.856, -0.938, -8.072], [-4.856, 2.85, -7.533], [-3.286, -0.019, -7.537], [-6.426, -0.018, -7.536], [-11.325, 2.813, -7.492], [-9.724, 0.008, -7.492], [-8.074, 2.812, -7.489], [-1.639, 2.812, -7.49], [-9.722, 0.002, -5.535], [-6.491, 0.008, -5.54], [-8.097, 2.81, -5.534], [-3.224, 0.007, -5.54], [-4.857, 2.796, -5.538], [0.007, 0.002, -5.536], [-1.618, 2.81, -5.535], [-0.005, 1.872, -4.896], [-8.09, -0.926, -4.901], [-9.71, 1.872, -4.896], [-4.857, -0.932, -4.928], [-6.468, 1.868, -4.904], [-1.625, 4.683, -4.901], [-3.247, 1.867, -4.904], [0.0, 1.87, -2.929], [-8.097, -0.935, -2.929], [-9.716, 1.87, -2.929], [-4.858, -0.935, -2.929], [-6.478, 1.87, -2.929], [-1.619, 4.675, -2.929], [-3.239, 1.87, -2.929], [-9.716, 0.0, -2.296], [-6.478, 0.0, -2.296], [-8.097, 2.805, -2.296], [-3.239, 0.0, -2.296], [-4.858, 2.805, -2.296], [0.0, 0.0, -2.296], [-1.619, 2.805, -2.296], [-9.716, 0.0, -0.316], [-6.478, 0.0, -0.316], [-8.097, 2.805, -0.316], [-3.239, 0.0, -0.316], [-4.858, 2.805, -0.316], [0.0, 0.0, -0.316], [-1.619, 2.805, -0.316], [0.0, 1.87, 0.316], [-8.097, -0.935, 0.316], [-9.716, 1.87, 0.316], [-4.858, -0.935, 0.316], [-6.478, 1.87, 0.316], [-1.619, 4.675, 0.316], [-3.239, 1.87, 0.316], [0.0, 1.87, 2.296], [-8.097, -0.935, 2.296], [-9.716, 1.87, 2.296], [-4.858, -0.935, 2.296], [-6.478, 1.87, 2.296], [-1.619, 4.675, 2.296], [-3.239, 1.87, 2.296], [-9.716, 0.0, 2.929], [-6.478, 0.0, 2.929], [-8.097, 2.805, 2.929], [-3.239, 0.0, 2.929], [-4.858, 2.805, 2.929], [0.0, 0.0, 2.929], [-1.619, 2.805, 2.929], [-9.689, -0.001, 4.898], [-6.454, 0.008, 4.942], [-8.078, 2.815, 4.926], [-3.263, 0.01, 4.927], [-4.885, 2.813, 4.942], [-0.002, -0.027, 4.898], [-1.65, 2.804, 4.898], [-0.002, 1.874, 5.41], [-8.076, -0.924, 5.541], [-9.698, 1.868, 5.489], [-4.853, -0.942, 5.595], [-6.486, 1.863, 5.594], [-1.642, 4.672, 5.488], [-3.263, 1.881, 5.544], [-0.004, 0.021, 7.942], [-9.786, 0.018, 8.127], [-1.548, 2.826, 8.135], [-8.09, -0.886, 7.54], [-3.25, 1.92, 7.542], [-11.336, -0.95, 7.364], [-3.194, 0.072, 8.137], [-8.149, 2.877, 8.14], [-1.632, 4.684, 7.485], [-9.71, 1.878, 7.487], [-6.465, -0.058, 8.223], [-4.876, 2.744, 8.23], [-6.539, 1.85, 7.625], [-4.804, -0.956, 7.629], [-0.021, 0.231, 10.128], [-2.752, 0.085, 10.143], [-8.624, 2.892, 10.141], [-8.571, 0.309, 10.263], [-2.808, 3.112, 10.268], [-5.712, 0.256, 10.099], [-5.658, 3.058, 10.098], [-1.286, 4.259, 10.535], [-10.093, 1.455, 10.534], [-4.413, -1.128, 10.578], [-6.964, 1.674, 10.577], [-10.007, -1.038, 10.568], [-1.37, 1.766, 10.57], [-0.022, 3.022, 12.067], [-8.523, 3.024, 12.064], [-2.856, 0.218, 12.067], [-5.696, 0.215, 12.042], [-5.68, 3.02, 12.04], [-8.537, 0.232, 12.138], [-2.843, 3.031, 12.142], [-0.021, 0.217, 12.096], [-9.921, 1.634, 13.408], [-1.455, 4.441, 13.41], [-7.109, 1.632, 13.433], [-4.269, -1.174, 13.437], [-9.919, -1.191, 13.439], [-1.463, 1.615, 13.437], [-7.079, -1.188, 13.399], [-4.301, 1.616, 13.402], [-0.022, 3.026, 14.896], [-2.865, 3.029, 14.906], [-5.694, 3.021, 14.875], [-8.522, 3.025, 14.885], [-0.023, 0.226, 14.899], [-2.858, 0.222, 14.888], [-5.685, 0.219, 14.874], [-8.513, 0.228, 14.903], [-9.944, 1.628, 16.262], [-1.44, 4.432, 16.259], [-4.274, -1.182, 16.288], [-7.11, -1.181, 16.25], [-9.942, -1.176, 16.281], [-1.433, 1.627, 16.271], [-4.264, 1.624, 16.261], [-7.104, 1.623, 16.289], [-8.522, 3.03, 17.714], [-0.025, 0.228, 17.727], [-2.856, 0.222, 17.721], [-5.691, 0.215, 17.71], [-8.52, 0.215, 17.719], [-0.022, 3.03, 17.728], [-2.854, 3.031, 17.726], [-5.689, 3.03, 17.712]]}}], "notes_on_the_results": {"notes": ["in cells 1 and 2 the two interfaces together hold much more O than the semiconductor's formula gives, as the search could add and remove atoms; a real contact with less O to draw on could have another barrier", "at electron barriers under 0.37 eV the Fermi level is inside r²SCAN's own conduction band, whose electrons may hold the barrier up", "a negative interface energy may mean that the two crystals gain by reacting, or may come from where a free chemical potential was put in its range. The barrier is that of the arrangements found, and another search could give a different one", "the search could add or remove atoms at the chemical potentials given, as if from a reservoir, and the interface energy includes what that gained; had the two crystals been their only source, with pure elements left over, the same cells would give 1.76 J/m², or less if those elements reacted in turn"]}, "run_times": ["structure search with the learned potential PET-MAD, 5 runs (137 to 188 atoms): 771 to 1,052 s each on 16 vCPUs (AMD EPYC).", "r²SCAN relaxation in our DFT code, 2 runs (141 to 188 atoms): 298 to 2,180 s each on 16 vCPUs (AMD EPYC, Intel Xeon).", "r²SCAN single point in our DFT code (141 atoms): 1,112 s on 16 vCPUs (Intel Xeon).", "r²SCAN single point in our DFT code (188 atoms): 209 s on 16 vCPUs (AMD EPYC)."]}